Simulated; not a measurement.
{"title": "Cl₂ breaking its Cl–Cl bond, on bare monoclinic WO₃(001)", "sort": "an etchant's dissociation", "process": "chemical etching, by neutral molecules or atoms in a vacuum, with no ions, light or solvent", "equation": "the surface + Cl₂(g) → Cl (on 1 O) + Cl (on 1 W)", "notation": "A star marks an atom that is bound to the rest of the solid, a dot a dangling bond, and (g) one molecule or atom in the gas.", "surface": "bare monoclinic WO₃(001).", "molecules": ["Cl₂, chlorine"], "series": [{"series": "A molecule breaks one of its bonds on a bare surface (the surface: bare monoclinic WO₃(001))", "what_changes": "the etchant", "here": "Cl₂"}, {"series": "A molecule breaks one of its bonds on a bare surface (the etchant: Cl₂)", "what_changes": "the surface and its site", "here": "bare monoclinic WO₃(001)"}], "method": {"slab": "The slab was cut from the bulk crystal, with 4 layers of octahedra, of which the lowest 2 are held. Half of the outer W keep their upright O. Its back is bare and relaxed. For this record DFT relaxed all but the 64 held atoms of the slab's 128 (W₃₂O₉₆), in a periodic cell of 10.42 by 10.42 Å at 90° (1.08 nm²) that is 30 Å high.", "dft": "Plane-wave PAW DFT, with a cutoff of 540 eV (around which the plane waves fade out), a 2×2 mesh of k-points shifted from Γ by 0.5 and 0.5 of a step, Gaussian smearing of 0.01 eV and a dipole correction. Each gas is one molecule in a box, at the same cutoff. Structures were converged on r²SCAN+rVV10's own forces, to 0.03 eV/Å unless a doubt says otherwise, by our optimiser, in which a learned potential only chooses the next point. Each energy is then a single point with a search for lower electronic states, magnetic ones included. The values in HSE06-D3(BJ), rev-vdW-DF2 and RPBE are such single points on r²SCAN+rVV10's structures, and not those methods' own minima or saddles. RPBE has no dispersion term, so can put a state that dispersion binds, as it does a large adsorbed molecule, far too high.", "search": "Paths were searched with the potential PET-MAD (PET-MAD-S 1.6, learned from r²SCAN without spin), with D3(BJ) added. From 9 choices of reacting atoms it relaxed 112 poses with the bonds half made, tried to climb from 16 of them to saddles, and drove the bonds from 10 other starts, and found 19 paths, repeats included. 3 of the lowest paths were then tried in DFT. The record gives one that runs downhill from the gas if there is one, and otherwise the lowest, preferring those without side reactions. Each saddle has a negative curvature in DFT, and was followed down on both sides. A lower path, or another reaction altogether, may exist. Any barrier between the gas and the path's start wasn't searched for in DFT. Beside those counts, a second search from 40 new starts, with another learned potential, offered DFT one further path. The path that is given came from it. The lowest product was sought from poses of the whole gas, and then by 424 relaxations in another learned potential, with the fragments set down at random sites or as in like cases' products. DFT relaxed 5 of the forms that those searches gave. The times that are listed leave out those searches' runs on the potentials.", "zero_point_terms": "They are harmonic, from the vibrations of 10 atoms at and around the reacting bonds, with all the others held.", "warnings": "The optimiser's points go through the program's interface for dynamics, which can warn of a trajectory's energy whenever the search jumps to an unrelated structure. A real change of electronic state at a given structure shows against its single point, and is then listed as a doubt."}, "known_errors": ["This sort of step hasn't been checked against measurements. Where 17 saddles from the same search were set against experiments, mostly for small molecules on silicon and metals, r²SCAN+rVV10's energy from the gas was off by 0.38 eV on average (70% of their mean size), and too low in 16.", "In a random 44 steps with a whole barrier, a harder search from another seed moved that by a mean 0.04 eV (3%), and lowered no highest saddle by over 0.05 eV, but in two it found only a barrier 0.3 or 0.5 eV (5 or 48%) higher. Of eight with a partial or stray path, it lowered one by 1.05 eV (75% of those barriers' mean). Of 11 with no barrier, it gave a saddle in one. ", "Energies are electronic ones, extrapolated to no smearing, with no zero-point, thermal or entropy terms and no spin–orbit coupling. They hold for this slab and coverage, and the slab's size wasn't varied for this case.", "The usual search tries only some starts, at nearby pairs of sites, so for a dissociation it can miss a much easier route, such as an attack from another side or by a farther atom."], "doubts": ["The crystal's relaxed lattice is up to 2.5% from the measured one (Acta Cryst. B 25, 1420), and the slab's W planes lie 3 to 4% further apart than in that relaxed crystal."], "reacting_bonds": {"mechanism_searched": "One Cl–Cl bond parts. The halves were drawn towards open atoms of the surface, but are free to end anywhere, or to part further.", "site_and_mechanism": "with Cl drawn to W and Cl to O", "bonds_to_break": ["Cl129–Cl130"], "pairs_that_the_search_drew_together": ["W107–Cl129", "O128–Cl130"]}, "outcome": "One saddle was found on the path.", "values": [{"quantity": "barrier", "definition": "The energy of the saddle less that of the path's start.", "eV": {"r²SCAN+rVV10": 1.34, "HSE06-D3(BJ)": 1.81, "rev-vdW-DF2": 1.28, "RPBE": 1.7}, "agreement": "The slab's 3 methods with dispersion span 0.53 eV, or 40% of r²SCAN+rVV10's value.", "zero_point_term_to_add_eV": {"r²SCAN+rVV10": -0.01}}, {"quantity": "saddle's energy from the gas", "definition": "The energy of the saddle less that of the reactants apart. It's negative where the saddle lies below the gas's level.", "eV": {"r²SCAN+rVV10": 0.82, "HSE06-D3(BJ)": 1.32, "rev-vdW-DF2": 0.88, "RPBE": 1.95}, "agreement": "The slab's 3 methods with dispersion agree on the sign, and span 0.50 eV, or 61% of r²SCAN+rVV10's value. RPBE, without dispersion, has the same sign as r²SCAN+rVV10.", "zero_point_term_to_add_eV": {"r²SCAN+rVV10": 0.02}}, {"quantity": "reverse barrier", "definition": "The energy of the saddle less that of the path's end.", "eV": {"r²SCAN+rVV10": 0.48, "HSE06-D3(BJ)": 0.56, "rev-vdW-DF2": 0.35, "RPBE": 0.27}, "agreement": "The slab's 3 methods with dispersion span 0.21 eV, or 44% of r²SCAN+rVV10's value.", "zero_point_term_to_add_eV": {"r²SCAN+rVV10": -0.02}}, {"quantity": "largest rise", "definition": "Each method's own largest rise from one state to a later one, between the reactants and the products, among the states that it calculated. In r²SCAN+rVV10 it's from the path's start to the saddle.", "eV": {"r²SCAN+rVV10": 1.34, "HSE06-D3(BJ)": 1.81, "rev-vdW-DF2": 1.28, "RPBE": 1.95}, "agreement": "The slab's 3 methods with dispersion span 0.53 eV, or 40% of r²SCAN+rVV10's value.", "zero_point_term_to_add_eV": {"r²SCAN+rVV10": -0.01}}, {"quantity": "adsorption energy", "definition": "The energy of the path's start less that of the reactants apart. It's negative where the gas binds, before it reacts. Only places near the reacting sites were searched.", "eV": {"r²SCAN+rVV10": -0.52, "HSE06-D3(BJ)": -0.49, "rev-vdW-DF2": -0.4, "RPBE": 0.25}, "agreement": "The slab's 3 methods with dispersion agree on the sign, and span 0.12 eV, or 23% of r²SCAN+rVV10's value. RPBE, without dispersion, has the opposite sign to r²SCAN+rVV10.", "zero_point_term_to_add_eV": {"r²SCAN+rVV10": 0.02}}, {"quantity": "reaction energy", "definition": "The energy of the path's end less that of the reactants apart. It's negative where the step releases energy. The product is the minimum in which this path ends, and may not be the lowest.", "eV": {"r²SCAN+rVV10": 0.34, "HSE06-D3(BJ)": 0.76, "rev-vdW-DF2": 0.53, "RPBE": 1.67}, "agreement": "The slab's 3 methods with dispersion agree on the sign, and span 0.42 eV, or 124% of r²SCAN+rVV10's value. RPBE, without dispersion, has the same sign as r²SCAN+rVV10.", "zero_point_term_to_add_eV": {"r²SCAN+rVV10": 0.04}}], "rate_constants": {"about": "log₁₀ of rates in s⁻¹ over one saddle at one site, by harmonic transition-state theory. Each takes its method's energies, and r²SCAN+rVV10's quantum vibrations of the atoms that the zero-point terms cover, with those under 50 cm⁻¹ raised to that. The spread is that of the methods with dispersion. It isn't the whole error, since tunnelling, other paths, anharmonic motion and the other atoms' entropy are left out. None is given where a barrier is too low for the theory, or from a molecule that the method binds by under 3kT. They haven't been checked against measurements, and aren't rates of growth or etching.", "tables": [{"of": "From the gas over the saddle. It's for a free site and an ideal gas at 1 Torr, and holds while adsorbed molecules mostly desorb again. None is given where they would mostly fill the site.", "rates": [{"celsius": 25, "log10_per_second": {"r²SCAN+rVV10": -13.0, "HSE06-D3(BJ)": -21.5, "rev-vdW-DF2": -14.0, "RPBE": -32.0}, "spread_in_decades": 8.5}, {"celsius": 250, "log10_per_second": {"r²SCAN+rVV10": -6.8, "HSE06-D3(BJ)": -11.6, "rev-vdW-DF2": -7.3, "RPBE": -17.6}, "spread_in_decades": 4.8}, {"celsius": 600, "log10_per_second": {"r²SCAN+rVV10": -3.3, "HSE06-D3(BJ)": -6.2, "rev-vdW-DF2": -3.7, "RPBE": -9.8}, "spread_in_decades": 2.9}]}, {"of": "From the path's start over the saddle. The molecule can desorb instead, so this doesn't rank gases by how readily they react.", "rates": [{"celsius": 25, "log10_per_second": {"r²SCAN+rVV10": -11.1, "HSE06-D3(BJ)": -19.0, "rev-vdW-DF2": -10.1, "RPBE": null}, "spread_in_decades": 8.9}, {"celsius": 250, "log10_per_second": {"r²SCAN+rVV10": -1.4, "HSE06-D3(BJ)": -5.9, "rev-vdW-DF2": -0.8, "RPBE": null}, "spread_in_decades": 5.1}, {"celsius": 600, "log10_per_second": {"r²SCAN+rVV10": 3.7, "HSE06-D3(BJ)": 1.0, "rev-vdW-DF2": 4.1, "RPBE": null}, "spread_in_decades": 3.1}]}, {"of": "Backwards from the path's end over the saddle.", "rates": [{"celsius": 25, "log10_per_second": {"r²SCAN+rVV10": 4.4, "HSE06-D3(BJ)": 3.1, "rev-vdW-DF2": 6.7, "RPBE": 8.0}, "spread_in_decades": 3.6}, {"celsius": 250, "log10_per_second": {"r²SCAN+rVV10": 7.8, "HSE06-D3(BJ)": 7.1, "rev-vdW-DF2": 9.1, "RPBE": 9.9}, "spread_in_decades": 2.0}, {"celsius": 600, "log10_per_second": {"r²SCAN+rVV10": 9.7, "HSE06-D3(BJ)": 9.2, "rev-vdW-DF2": 10.4, "RPBE": 10.9}, "spread_in_decades": 1.2}]}]}, "notes": ["A separate search over sites and conformers found no product of this equation alone that lies more than 0.05 eV below this path's.", "HSE06-D3(BJ)'s values are less sure, since the program warned of the surface before the step, the path's start, the saddle and the path's end (dispersion reference change).", "D3's coefficients for W switch near these structures, by a step of about 0.15 eV for each such atom, so HSE06-D3(BJ)'s values, and any that build on them, are less sure."], "states": {"about": "All of these are r²SCAN+rVV10's, unless a key names another method. An atom's number is its place in the cell, and a bonded neighbour is any atom within about 1.3 times the sum of the covalent radii, which at a saddle can be a mere contact. Energies count from the surface before the step, with any arriving gas far away. An imaginary wavenumber is from DFT's curvature along a direction that the optimiser's model gave, so its size is a lower limit. A slab's gap and edges are those of the whole thin slab at its k-points, surface states and underside included, so they aren't the material's own. Those points omit Γ, so they can overstate even the slab's gap, and serve only to compare states. Where a molecule has no bound empty level, its LUMO is a state of its box. The dipole is the whole cell's, and is positive where its positive end is on top.", "in_order": [{"state": "the surface before the step", "is": "a minimum", "bonded_neighbours_Å": {"W107": "O95 1.73, O101 1.85, O121 1.87, O105 1.90, O123 1.92", "O128": "W116 1.69"}, "bader_charges_e": {"W107": 3.13, "O128": -0.79}, "gap_eV": {"r²SCAN+rVV10": 2.05, "HSE06-D3(BJ)": 2.95}, "band_edges_from_the_vacuum_eV": {"r²SCAN+rVV10": {"highest_filled": -8.37, "lowest_empty": -6.32}, "HSE06-D3(BJ)": {"highest_filled": -9.12, "lowest_empty": -6.17}}, "dipole_e_Å": -0.01}, {"state": "the arriving gas", "is": "a molecule of Cl₂", "lengths_Å": {"Cl129–Cl130": 1.99}, "bonded_neighbours_Å": {"Cl129": "Cl130 1.99", "Cl130": "Cl129 1.99"}, "bader_charges_e": {"Cl129": 0.0, "Cl130": 0.0}, "homo_lumo_gap_eV": {"r²SCAN+rVV10": 3.47, "HSE06-D3(BJ)": 4.75}}, {"state": "the path's start", "is": "a minimum", "energy_eV": -0.52, "lengths_Å": {"Cl129–Cl130": 1.99, "W107–Cl129": 3.06, "O128–Cl130": 3.18}, "bonded_neighbours_Å": {"W107": "O95 1.73, O101 1.85, O105 1.87, O121 1.91, O123 1.92", "O128": "W116 1.69", "Cl129": "Cl130 1.99", "Cl130": "Cl129 1.99"}, "bader_charges_e": {"W107": 3.12, "O128": -0.81, "Cl129": 0.0, "Cl130": 0.04, "sum over the atoms from the gas": 0.04}, "gap_eV": {"r²SCAN+rVV10": 2.01, "HSE06-D3(BJ)": 2.86}, "dipole_e_Å": 0.12}, {"state": "the saddle", "is": "a saddle", "energy_eV": 0.82, "lengths_Å": {"Cl129–Cl130": 2.64, "W107–Cl129": 2.57, "O128–Cl130": 1.76}, "imaginary_wavenumber_per_cm": 175, "bonded_neighbours_Å": {"W107": "O95 1.76, O105 1.84, O101 1.87, O123 1.92, O121 2.00, Cl129 2.57", "O128": "Cl130 1.76, W116 1.85", "Cl129": "W107 2.57", "Cl130": "O128 1.76"}, "bader_charges_e": {"W107": 3.13, "O128": -0.78, "Cl129": -0.51, "Cl130": 0.26, "sum over the atoms from the gas": -0.24}, "gap_eV": {"r²SCAN+rVV10": 0.77, "HSE06-D3(BJ)": 1.42}, "dipole_e_Å": -0.23}, {"state": "the path's end", "is": "a minimum", "energy_eV": 0.34, "lengths_Å": {"Cl129–Cl130": 5.24, "W107–Cl129": 2.39, "O128–Cl130": 1.65}, "bonded_neighbours_Å": {"W107": "O95 1.79, O105 1.82, O101 1.88, O123 1.93, O121 2.04, Cl129 2.39", "O128": "Cl130 1.65, W116 1.90", "Cl129": "W107 2.39", "Cl130": "O128 1.65"}, "bader_charges_e": {"W107": 3.12, "O128": -0.81, "Cl129": -0.54, "Cl130": 0.34, "sum over the atoms from the gas": -0.2}, "gap_eV": {"r²SCAN+rVV10": 1.22, "HSE06-D3(BJ)": 1.95}, "dipole_e_Å": -0.19}]}, "structures": {"about": "Positions in Å of the reacting groups and the atoms that hold them, with the vacuum along +z. The minima and saddles are r²SCAN+rVV10's. The slab is periodic in its plane, so two bonded atoms may be printed a cell apart.", "the path's start": "O95 9.04 6.16 17.76; O101 10.84 7.31 19.59; O105 10.58 4.69 19.58; W107 9.41 6.14 19.45; W116 6.83 8.76 20.17; O121 8.28 7.55 20.07; O123 8.04 4.97 20.10; O128 6.50 8.72 21.82; Cl129 10.06 5.86 22.42; Cl130 9.03 7.38 23.20", "the saddle": "O95 9.15 6.13 17.80; O101 10.90 7.30 19.56; O105 10.61 4.60 19.52; W107 9.50 6.07 19.52; W116 6.89 8.79 19.94; O121 8.28 7.63 19.88; O123 7.98 5.00 20.00; O128 6.64 8.53 21.75; Cl129 9.89 5.93 22.06; Cl130 7.76 7.42 22.52", "the path's end": "O95 9.16 6.13 17.77; O101 10.95 7.29 19.46; O105 10.67 4.56 19.45; W107 9.57 6.01 19.51; W116 6.97 8.73 19.84; O121 8.34 7.60 19.86; O123 8.02 4.94 19.92; O128 6.45 8.51 21.66; Cl129 9.77 6.13 21.89; Cl130 4.96 8.17 22.27"}, "run_times": ["search for the step's paths with the learned potential PET-MAD and D3(BJ) (130 atoms): 3,055 s on 16 vCPUs (AMD EPYC).", "starts for a second search with the learned potential PET-MAD and D3(BJ) (130 atoms): 668 s on 8 vCPUs (AMD EPYC).", "searches for saddles and their ends with a learned potential, and not DFT (130 atoms): 46 s on one shared H100.", "single points on a second search's paths with the learned potential PET-MAD and D3(BJ) (130 atoms): 75 s on 4 vCPUs (Intel Xeon).", "r²SCAN+rVV10 relaxation, with the learned potential PET-MAD choosing the steps, 9 runs (128 to 130 atoms): 227 to 1,164 s each on 16 vCPUs (AMD EPYC, AMD EPYC 9755, Intel Xeon, Intel Xeon 6975P-C).", "r²SCAN+rVV10 single point, with a search for lower electronic states, 12 runs (128 to 130 atoms): 206 to 565 s each on 16 vCPUs (AMD EPYC, AMD EPYC 9755, AMD EPYC 9R45, Intel Xeon, Intel Xeon 6975P-C).", "r²SCAN+rVV10 relaxation of a molecule in the DFT code, with the learned potential PET-MAD choosing the steps (2 atoms): 11 s on 8 vCPUs (AMD EPYC).", "r²SCAN+rVV10 single point of a molecule in the DFT code, with a search for lower electronic states (2 atoms): 11 s on 8 vCPUs (AMD EPYC).", "r²SCAN+rVV10 search for saddles and their ends in the DFT code, with the learned potential PET-MAD choosing the steps (130 atoms): 4,036 s on 16 vCPUs (AMD EPYC).", "rev-vdW-DF2 single point of a molecule in the DFT code, with a search for lower electronic states (2 atoms): 10 s on 8 vCPUs (AMD EPYC).", "RPBE single point of a molecule in the DFT code, with a search for lower electronic states (2 atoms): 5 s on 8 vCPUs (AMD EPYC).", "HSE06-D3(BJ) single point of a molecule in the DFT code, with a search for lower electronic states (2 atoms): 11 s on 8 vCPUs (AMD EPYC).", "rev-vdW-DF2 single point, with a search for lower electronic states (128 atoms): 211 s on 16 vCPUs (AMD EPYC).", "RPBE single point, with a search for lower electronic states (128 atoms): 202 s on 16 vCPUs (Intel Xeon).", "HSE06-D3(BJ) single point, with a search for lower electronic states (128 atoms): 42 s on one H100.", "rev-vdW-DF2 single points on 3 structures in the DFT code, with a search for lower electronic states (130 atoms): 602 s on 16 vCPUs (AMD EPYC).", "RPBE single points on 3 structures in the DFT code, with a search for lower electronic states (130 atoms): 387 s on 16 vCPUs (AMD EPYC).", "HSE06-D3(BJ) single points on 3 structures in the DFT code, with a search for lower electronic states (130 atoms): 99 s on one H100.", "r²SCAN+rVV10 force constants by finite differences in the DFT code, 4 runs (128 to 130 atoms): 727 to 2,277 s each on 16 vCPUs (AMD EPYC, Intel Xeon).", "r²SCAN+rVV10 force constants by finite differences in the DFT code (2 atoms): 37 s on 8 vCPUs (AMD EPYC)."]}